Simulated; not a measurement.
{"material": "amorphous Al₀.₈Ti₀.₂O₁.₆ on monolayer MoSe₂", "family": "amorphous insulators on monolayer channels", "design": {"channel": "MoSe2", "host": "Al", "guest": "Ti", "share": 0.2, "nitrogen": 0}, "what": "one periodic stack of amorphous Al₀.₈Ti₀.₂O₁.₆ and monolayer MoSe₂, with two interfaces", "formula": "Al44Mo12Ti11H8O92Se24", "method": "A stack is periodic, with one perfect trigonal prismatic sheet of 12 formula units between the two faces of a film of the insulator. The film was melted and quenched alone by the learned potential PET-MAD, with every mass set to 25 u, and four hydrogens on each face, which extra anions balance (two H₂O in an oxide). Restraints kept it within 21 Å, the anions apart, and each hydrogen on an anion near its face. That potential, with D3's dispersion, laid the sheet on the film and set the stack's height. Then r²SCAN+rVV10 relaxed its atoms for up to about eight steps at Γ, and r²SCAN at one other k-point lined up the sheet and the film's middle by the potentials at their atoms. The insulator's edges are medians over 6 cells of the glass alone, which PET-MAD quenched and r²SCAN relaxed. They are from PBE0 with 1/ε∞ of exact exchange, in one snapshot of PET-MAD's zero-point and 300 K vibrations. The sheet is cut from the 2H crystal, as r²SCAN+rVV10 relaxes that. Its edges are the free sheet's in HSE06, each moved as spin–orbit coupling moves r²SCAN's. The code is our DFT code, but for the crystal, the spin–orbit shifts and the glass's ε∞, which are VASP's.", "check_against_measurements": {"summary": "This method failed its check, against 20 barriers for holes by photoemission on MoS₂ and WS₂ of one or more layers. A change of insulator was 1.31 eV off (root mean square), where 0.5 was allowed and predicting no change gives 1.28. The values were 1.0 eV off, and the worst, one each of TiO₂ and ZnO, 2.5 eV. Three changes of channel on silica were 0.95 eV off, against 0.57. Six conduction edges by internal photoemission were from 0.4 eV too low to 1.4 eV too high. These figures are from before hydrogen was tethered to the anions in the melt. The channel's gap, which the barrier for electrons subtracts, is unchecked, as are the density, the permittivity and the bonds.", "properties": {}}, "caveats": ["The barriers rest on the dipoles of the film's faces, which the potential and the assumed amount of hydrogen set, and the standard errors leave that out. The potential feels no long-range field, and nothing keeps a film unpolarised. So a stack's barriers are for the film's middle, between faces whose own can differ by 2 eV. An insulator that is grown on a sheet may meet it quite differently, and its screening of the sheet's gap isn't included.", "A stack has a gap if r²SCAN gives it over 0.3 eV at its one k-point. The others are averaged in, and the mean is unsound if they are the majority.", "By our own rule, a cell is partly crystallised if its cations' strongest Bragg peak is over half a perfect crystal's. Glassy ones have 0.15 to 0.4 of it, and some lie between.", "The hybrid's gaps of these glasses can miss those of real films by about 2 eV either way. Silica's is 9.9 eV against a measured 8.9 (Afanas'ev and Stesmans, 2000).", "The quick quench leaves defects in some films, such as molecules of water, or silicon with under four anions."], "this_stack": {"electron_barrier_ev": 1.578, "hole_barrier_ev": 2.935, "r2scan_gap_at_one_k_point_ev": 1.498}, "mean_of_all_stacks": {"electron_barrier_ev": 1.258, "hole_barrier_ev": 3.256, "percent_with_a_gap": 100.0}, "partly_crystallised": false, "strongest_bragg_peak_of_the_cations": 0.218, "closest_pair_across_without_hydrogen": {"atoms": "Se–O", "angstrom": 2.9}, "hydrogens_on_no_anion": 0, "oxygens_with_two_or_more_hydrogens": 0, "quench_ps": 14.1, "structure_from_learned_potential": {"lattice_angstrom": [[11.46, 0.0, 0.0], [-5.73, 9.924, 0.0], [0.0, 0.0, 24.953]], "sites_fractional": [["Mo", 0.1982, 0.6709, 0.0714], ["Se", 0.8637, 0.3377, 0.0054], ["Se", 0.8623, 0.3358, 0.1376], ["Mo", 0.3643, 0.0047, 0.0704], ["Se", 0.0309, 0.6698, 0.0053], ["Se", 0.0309, 0.6717, 0.1375], ["Mo", 0.1977, 0.1719, 0.0705], ["Se", 0.8654, 0.8365, 0.0029], ["Se", 0.8645, 0.8387, 0.1361], ["Mo", 0.3661, 0.5046, 0.0714], ["Se", 0.0323, 0.1732, 0.0036], ["Se", 0.0301, 0.1698, 0.1368], ["Mo", 0.5306, 0.836, 0.0693], ["Se", 0.1995, 0.5044, 0.0062], ["Se", 0.198, 0.504, 0.1377], ["Mo", 0.531, 0.3383, 0.0704], ["Se", 0.1975, 0.0049, 0.0042], ["Se", 0.1974, 0.0053, 0.1365], ["Mo", 0.6982, 0.6713, 0.07], ["Se", 0.3646, 0.3385, 0.0041], ["Se", 0.3647, 0.3371, 0.1371], ["Mo", 0.8666, 0.0038, 0.0688], ["Se", 0.5306, 0.6692, 0.0035], ["Se", 0.5325, 0.6726, 0.1368], ["Mo", 0.6969, 0.1708, 0.0702], ["Se", 0.3624, 0.8365, 0.0039], ["Se", 0.3668, 0.8395, 0.1367], ["Mo", 0.8635, 0.5039, 0.0714], ["Se", 0.5304, 0.171, 0.0038], ["Se", 0.5304, 0.1716, 0.1362], ["Mo", 0.0304, 0.8378, 0.0704], ["Se", 0.6984, 0.5039, 0.0043], ["Se", 0.6967, 0.5048, 0.1371], ["Mo", 0.0306, 0.3372, 0.0712], ["Se", 0.6977, 0.0044, 0.003], ["Se", 0.7004, 0.0024, 0.1334], ["O", 0.6546, 0.9611, 0.8344], ["Al", 0.9879, 0.5071, 0.7861], ["O", 0.8865, 0.1885, 0.6777], ["O", 0.6035, 0.624, 0.7134], ["Al", 0.8943, 0.3568, 0.4436], ["Al", 0.0875, 0.038, 0.4825], ["O", 0.4113, 0.3828, 0.4307], ["O", 0.225, 0.4914, 0.7149], ["O", 0.7604, 0.0514, 0.5642], ["Al", 0.4477, 0.9613, 0.2691], ["Al", 0.707, 0.3953, 0.3539], ["O", 0.9419, 0.0057, 0.6312], ["Al", 0.2297, 0.8027, 0.7973], ["O", 0.1466, 0.8995, 0.7816], ["O", 0.5583, 0.2138, 0.8099], ["Al", 0.6084, 0.3059, 0.4644], ["O", 0.7803, 0.1972, 0.7674], ["Al", 0.1877, 0.5724, 0.4804], ["O", 0.2388, 0.2295, 0.2636], ["O", 0.5165, 0.0191, 0.5462], ["Al", 0.7206, 0.0214, 0.7691], ["Ti", 0.5657, 0.5327, 0.427], ["O", 0.1425, 0.2111, 0.4644], ["O", 0.0366, 0.479, 0.9112], ["Al", 0.4417, 0.1048, 0.3746], ["O", 0.555, 0.4466, 0.8596], ["O", 0.4838, 0.6524, 0.4101], ["O", 0.3666, 0.0866, 0.7183], ["Ti", 0.4728, 0.8455, 0.8179], ["O", 0.0929, 0.0398, 0.7059], ["Al", 0.9817, 0.1884, 0.4808], ["Al", 0.447, 0.6646, 0.4828], ["O", 0.2728, 0.7837, 0.7288], ["Ti", 0.0733, 0.5512, 0.3574], ["O", 0.676, 0.4811, 0.4636], ["O", 0.4728, 0.5207, 0.6046], ["O", 0.8202, 0.4409, 0.8147], ["Al", 0.4779, 0.1916, 0.6665], ["O", 0.6628, 0.4628, 0.5692], ["Al", 0.1966, 0.3215, 0.308], ["Al", 0.9543, 0.2218, 0.3535], ["O", 0.9925, 0.9674, 0.8336], ["O", 0.9719, 0.4481, 0.72], ["O", 0.3631, 0.9621, 0.4125], ["O", 0.9116, 0.6281, 0.5726], ["O", 0.7788, 0.7874, 0.5652], ["O", 0.1127, 0.8532, 0.8902], ["O", 0.8193, 0.1496, 0.3129], ["Ti", 0.4523, 0.3419, 0.8052], ["O", 0.0995, 0.7235, 0.4076], ["Al", 0.0519, 0.4282, 0.57], ["Al", 0.1076, 0.5067, 0.6691], ["Al", 0.2783, 0.7928, 0.4106], ["Al", 0.636, 0.4893, 0.6967], ["O", 0.8863, 0.7529, 0.3595], ["Ti", 0.0003, 0.816, 0.8325], ["O", 0.3103, 0.7388, 0.8467], ["O", 0.8645, 0.4327, 0.385], ["O", 0.832, 0.7009, 0.266], ["Al", 0.0121, 0.3405, 0.8732], ["O", 0.6145, 0.1965, 0.7001], ["Al", 0.4374, 0.8138, 0.7038], ["Al", 0.9808, 0.7759, 0.4194], ["O", 0.5262, 0.064, 0.3254], ["O", 0.7954, 0.7062, 0.795], ["Ti", 0.763, 0.648, 0.5282], ["O", 0.6524, 0.5196, 0.3574], ["O", 0.9391, 0.029, 0.5086], ["Al", 0.0058, 0.9022, 0.6583], ["Al", 0.298, 0.3503, 0.4833], ["O", 0.2656, 0.1775, 0.8047], ["Al", 0.4124, 0.8573, 0.5735], ["O", 0.6099, 0.0566, 0.2367], ["Ti", 0.7264, 0.5409, 0.8267], ["Al", 0.5048, 0.0872, 0.7573], ["O", 0.889, 0.7365, 0.4774], ["O", 0.9757, 0.3087, 0.5199], ["O", 0.3082, 0.1253, 0.3462], ["Al", 0.8485, 0.9624, 0.5708], ["O", 0.0705, 0.9598, 0.4197], ["O", 0.5957, 0.7106, 0.3141], ["O", 0.8743, 0.7677, 0.6889], ["Ti", 0.3532, 0.0576, 0.5403], ["O", 0.3478, 0.4865, 0.3136], ["O", 0.2689, 0.6645, 0.3616], ["Al", 0.7631, 0.7704, 0.7328], ["O", 0.9078, 0.2117, 0.4224], ["Al", 0.4352, 0.6663, 0.3417], ["Al", 0.0948, 0.7143, 0.5773], ["O", 0.7176, 0.2676, 0.6047], ["Al", 0.422, 0.5791, 0.7265], ["O", 0.0679, 0.4807, 0.4324], ["Al", 0.2596, 0.0888, 0.2746], ["O", 0.0604, 0.2042, 0.7622], ["Ti", 0.6939, 0.1562, 0.5497], ["O", 0.0567, 0.6712, 0.8068], ["O", 0.4648, 0.7263, 0.7646], ["Al", 0.1719, 0.3813, 0.7687], ["O", 0.3337, 0.0056, 0.246], ["O", 0.5862, 0.6308, 0.4928], ["O", 0.4067, 0.7907, 0.2817], ["O", 0.2612, 0.849, 0.5529], ["O", 0.8084, 0.9496, 0.7372], ["O", 0.3294, 0.7278, 0.4639], ["O", 0.7673, 0.4688, 0.6737], ["O", 0.0808, 0.389, 0.3279], ["Al", 0.9906, 0.7672, 0.3029], ["O", 0.5818, 0.2618, 0.3957], ["O", 0.1835, 0.0153, 0.527], ["O", 0.7041, 0.3285, 0.2923], ["O", 0.8231, 0.2372, 0.8735], ["O", 0.4049, 0.8882, 0.6437], ["O", 0.8567, 0.6442, 0.8808], ["O", 0.4908, 0.3516, 0.6677], ["O", 0.3425, 0.3094, 0.5426], ["O", 0.3982, 0.9565, 0.8045], ["O", 0.3587, 0.4315, 0.7757], ["O", 0.147, 0.6624, 0.6385], ["O", 0.4253, 0.6763, 0.6671], ["Al", 0.1323, 0.0527, 0.3606], ["O", 0.4614, 0.1848, 0.4937], ["Al", 0.8069, 0.4678, 0.606], ["O", 0.561, 0.965, 0.7373], ["O", 0.0851, 0.2414, 0.8741], ["O", 0.2895, 0.4986, 0.4933], ["Al", 0.7284, 0.2634, 0.8195], ["Ti", 0.4784, 0.3759, 0.589], ["Al", 0.3708, 0.59, 0.6055], ["Al", 0.7226, 0.6769, 0.3242], ["Al", 0.233, 0.8242, 0.6658], ["O", 0.4325, 0.7199, 0.5552], ["Al", 0.0935, 0.1414, 0.8251], ["Al", 0.6888, 0.1716, 0.2942], ["O", 0.1002, 0.5809, 0.5355], ["O", 0.9481, 0.4222, 0.6229], ["O", 0.1932, 0.4681, 0.6102], ["Al", 0.2175, 0.0564, 0.7511], ["O", 0.4109, 0.1574, 0.6026], ["O", 0.7435, 0.2786, 0.4856], ["O", 0.0841, 0.176, 0.3505], ["O", 0.0953, 0.9456, 0.3013], ["Ti", 0.8124, 0.291, 0.6855], ["O", 0.0402, 0.6448, 0.3059], ["O", 0.0765, 0.428, 0.8115], ["O", 0.1252, 0.8668, 0.6327], ["Al", 0.9615, 0.0895, 0.7012], ["O", 0.6062, 0.4369, 0.7656], ["H", 0.8054, 0.664, 0.2305], ["H", 0.3097, 0.7345, 0.2804], ["H", 0.6591, 0.0186, 0.2198], ["H", 0.4227, 0.4825, 0.2977], ["H", 0.7872, 0.14, 0.8759], ["H", 0.1383, 0.7888, 0.9017], ["H", 0.9008, 0.6036, 0.9002], ["H", 0.119, 0.5577, 0.8997]]}, "structure_after_r2scan": {"lattice_angstrom": [[11.46, 0.0, 0.0], [-5.73, 9.924, 0.0], [0.0, 0.0, 24.953]], "sites_fractional": [["Mo", 0.2251, 0.6846, 0.0713], ["Se", 0.8894, 0.3497, 0.0057], ["Se", 0.8902, 0.3504, 0.1384], ["Mo", 0.3909, 0.0187, 0.0706], ["Se", 0.0581, 0.6834, 0.0049], ["Se", 0.0584, 0.6859, 0.1377], ["Mo", 0.2247, 0.186, 0.0703], ["Se", 0.8921, 0.851, 0.0027], ["Se", 0.8924, 0.8523, 0.1365], ["Mo", 0.3924, 0.5182, 0.0712], ["Se", 0.0589, 0.1867, 0.0036], ["Se", 0.0579, 0.1839, 0.1373], ["Mo", 0.5573, 0.8501, 0.07], ["Se", 0.2258, 0.5178, 0.0052], ["Se", 0.2251, 0.5178, 0.1381], ["Mo", 0.5572, 0.3512, 0.0707], ["Se", 0.2249, 0.0192, 0.0036], ["Se", 0.2232, 0.0191, 0.1365], ["Mo", 0.7251, 0.6857, 0.0701], ["Se", 0.3917, 0.3523, 0.0038], ["Se", 0.3911, 0.3509, 0.1376], ["Mo", 0.8937, 0.0182, 0.0694], ["Se", 0.5574, 0.6838, 0.0035], ["Se", 0.5591, 0.6855, 0.1374], ["Mo", 0.7232, 0.1845, 0.0713], ["Se", 0.3903, 0.8511, 0.0039], ["Se", 0.3923, 0.8525, 0.1371], ["Mo", 0.8914, 0.5175, 0.0715], ["Se", 0.5577, 0.1849, 0.0039], ["Se", 0.5563, 0.1854, 0.1374], ["Mo", 0.058, 0.8516, 0.0701], ["Se", 0.7248, 0.5173, 0.0044], ["Se", 0.7242, 0.5189, 0.1373], ["Mo", 0.0575, 0.3511, 0.0714], ["Se", 0.7247, 0.0187, 0.0037], ["Se", 0.7275, 0.0163, 0.1348], ["O", 0.6411, 0.9526, 0.8353], ["Al", 0.9772, 0.5021, 0.7848], ["O", 0.8756, 0.1831, 0.6782], ["O", 0.5939, 0.6189, 0.7133], ["Al", 0.8953, 0.3576, 0.4436], ["Al", 0.0823, 0.0348, 0.4814], ["O", 0.4094, 0.3783, 0.4318], ["O", 0.2137, 0.4854, 0.7152], ["O", 0.7577, 0.0578, 0.5607], ["Al", 0.4455, 0.9572, 0.2689], ["Al", 0.7039, 0.3931, 0.3537], ["O", 0.9311, 0.0023, 0.631], ["Al", 0.2171, 0.7983, 0.7987], ["O", 0.1364, 0.8957, 0.7805], ["O", 0.549, 0.2095, 0.8105], ["Al", 0.6113, 0.3107, 0.4645], ["O", 0.7676, 0.1885, 0.7694], ["Al", 0.1833, 0.5701, 0.481], ["O", 0.2387, 0.2284, 0.2638], ["O", 0.5059, 0.0062, 0.5465], ["Al", 0.7088, 0.0134, 0.7705], ["Ti", 0.5609, 0.5314, 0.4262], ["O", 0.1375, 0.2077, 0.463], ["O", 0.0455, 0.4863, 0.9114], ["Al", 0.4397, 0.1024, 0.3747], ["O", 0.5473, 0.4404, 0.8589], ["O", 0.4779, 0.6476, 0.4108], ["O", 0.3594, 0.0849, 0.7195], ["Ti", 0.459, 0.8372, 0.8193], ["O", 0.0833, 0.0355, 0.7052], ["Al", 0.9772, 0.1858, 0.48], ["Al", 0.4416, 0.6613, 0.4833], ["O", 0.2621, 0.7786, 0.7299], ["Ti", 0.0709, 0.5507, 0.357], ["O", 0.6761, 0.4851, 0.4625], ["O", 0.4649, 0.5142, 0.6041], ["O", 0.81, 0.4355, 0.8142], ["Al", 0.4686, 0.1855, 0.6666], ["O", 0.6554, 0.4607, 0.5679], ["Al", 0.1955, 0.3213, 0.3072], ["Al", 0.9534, 0.2223, 0.3529], ["O", 0.9827, 0.9626, 0.8333], ["O", 0.9595, 0.4408, 0.719], ["O", 0.363, 0.9629, 0.4149], ["O", 0.9035, 0.6247, 0.572], ["O", 0.77, 0.7872, 0.5645], ["O", 0.1126, 0.8473, 0.886], ["O", 0.8174, 0.1482, 0.313], ["Ti", 0.444, 0.3346, 0.8053], ["O", 0.0968, 0.7242, 0.4081], ["Al", 0.0446, 0.425, 0.5697], ["Al", 0.0973, 0.5001, 0.6693], ["Al", 0.2753, 0.7926, 0.4116], ["Al", 0.6262, 0.4845, 0.696], ["O", 0.8824, 0.7499, 0.3592], ["Ti", 0.9903, 0.8104, 0.8316], ["O", 0.2956, 0.7312, 0.8476], ["O", 0.8623, 0.4318, 0.3848], ["O", 0.8285, 0.698, 0.2657], ["Al", 0.0097, 0.344, 0.8739], ["O", 0.6061, 0.1919, 0.7003], ["Al", 0.426, 0.8073, 0.7047], ["Al", 0.9766, 0.7747, 0.4192], ["O", 0.5232, 0.0596, 0.3258], ["O", 0.7878, 0.7008, 0.7939], ["Ti", 0.7573, 0.6481, 0.5278], ["O", 0.6483, 0.5164, 0.3564], ["O", 0.9361, 0.0279, 0.5089], ["Al", 0.9958, 0.8985, 0.6576], ["Al", 0.2918, 0.3466, 0.4828], ["O", 0.2557, 0.1722, 0.8047], ["Al", 0.4002, 0.8477, 0.5749], ["O", 0.6078, 0.0522, 0.2371], ["Ti", 0.7181, 0.5362, 0.8259], ["Al", 0.4962, 0.0819, 0.7582], ["O", 0.8859, 0.7393, 0.4776], ["O", 0.9805, 0.3133, 0.5171], ["O", 0.3055, 0.1216, 0.3466], ["Al", 0.8405, 0.9628, 0.57], ["O", 0.0645, 0.9582, 0.4184], ["O", 0.594, 0.7111, 0.3161], ["O", 0.8648, 0.7636, 0.6881], ["Ti", 0.3514, 0.0523, 0.5401], ["O", 0.3457, 0.4864, 0.3132], ["O", 0.2669, 0.6653, 0.3621], ["Al", 0.7537, 0.7658, 0.732], ["O", 0.9057, 0.2117, 0.4216], ["Al", 0.4313, 0.6649, 0.342], ["Al", 0.0859, 0.7103, 0.5778], ["O", 0.7039, 0.2616, 0.6036], ["Al", 0.4123, 0.5729, 0.7272], ["O", 0.0675, 0.4829, 0.4314], ["Al", 0.2583, 0.087, 0.2745], ["O", 0.0507, 0.1988, 0.7622], ["Ti", 0.679, 0.1533, 0.5474], ["O", 0.0433, 0.666, 0.8043], ["O", 0.4526, 0.7193, 0.7655], ["Al", 0.1626, 0.3756, 0.7691], ["O", 0.331, 0.0015, 0.2469], ["O", 0.5812, 0.6281, 0.4929], ["O", 0.4055, 0.7868, 0.2813], ["O", 0.252, 0.8433, 0.5536], ["O", 0.7978, 0.944, 0.7375], ["O", 0.325, 0.7258, 0.4648], ["O", 0.7574, 0.4644, 0.6726], ["O", 0.0796, 0.3894, 0.3273], ["Al", 0.9873, 0.7667, 0.3024], ["O", 0.5788, 0.2604, 0.3965], ["O", 0.1855, 0.0142, 0.5226], ["O", 0.6995, 0.3237, 0.2927], ["O", 0.8194, 0.2419, 0.8754], ["O", 0.3927, 0.8805, 0.6447], ["O", 0.8509, 0.6426, 0.8798], ["O", 0.4827, 0.3458, 0.6665], ["O", 0.3332, 0.3018, 0.5421], ["O", 0.3884, 0.9508, 0.8052], ["O", 0.3499, 0.4253, 0.7752], ["O", 0.1355, 0.656, 0.6391], ["O", 0.4155, 0.67, 0.6678], ["Al", 0.1295, 0.0523, 0.3599], ["O", 0.4777, 0.1918, 0.5008], ["Al", 0.7978, 0.4643, 0.6049], ["O", 0.5507, 0.959, 0.7374], ["O", 0.0796, 0.2418, 0.873], ["O", 0.2853, 0.4956, 0.493], ["Al", 0.7193, 0.258, 0.8209], ["Ti", 0.4705, 0.3693, 0.5876], ["Al", 0.3622, 0.5826, 0.6064], ["Al", 0.7199, 0.6747, 0.3237], ["Al", 0.2207, 0.8174, 0.667], ["O", 0.4236, 0.7126, 0.5564], ["Al", 0.0839, 0.1365, 0.8255], ["Al", 0.6855, 0.1675, 0.2942], ["O", 0.0941, 0.5785, 0.5358], ["O", 0.9367, 0.4159, 0.6216], ["O", 0.1838, 0.4627, 0.6108], ["Al", 0.2076, 0.0524, 0.7506], ["O", 0.3984, 0.1465, 0.6034], ["O", 0.7462, 0.2834, 0.4858], ["O", 0.0832, 0.1769, 0.3498], ["O", 0.0919, 0.945, 0.3009], ["Ti", 0.8008, 0.2848, 0.6844], ["O", 0.0383, 0.6451, 0.3062], ["O", 0.066, 0.4241, 0.8105], ["O", 0.1143, 0.8607, 0.6326], ["Al", 0.9516, 0.0849, 0.7017], ["O", 0.5973, 0.4319, 0.765], ["H", 0.8032, 0.6614, 0.23], ["H", 0.3091, 0.7294, 0.277], ["H", 0.6576, 0.0164, 0.219], ["H", 0.4206, 0.4839, 0.2964], ["H", 0.7846, 0.1465, 0.8827], ["H", 0.1156, 0.7774, 0.9066], ["H", 0.893, 0.6024, 0.9007], ["H", 0.1272, 0.5635, 0.8978]]}, "definitions": "The barrier for holes is the channel's valence edge less the insulator's, and that for electrons is the insulator's conduction edge less the channel's. By our own rule, the glass's valence edge passes over one filled level for every 20 anions, which in oxides usually puts it 0.2 to 0.7 eV under the highest, and with nitrogen can put it further. Its conduction edge passes over up to as many empty levels that are spread over fewer than ten atoms.", "run_times": ["r²SCAN and HSE06 on the channel in our DFT code, 2 runs (3 to 12 atoms): 10 to 58 s each on 16 vCPUs (AMD EPYC).", "melt, quench and vibrations of the glass with PET-MAD, 6 runs (117 atoms): 1,139 to 1,204 s each on 4 vCPUs (Intel Xeon).", "r²SCAN relaxation of the glass in our DFT code, 6 runs (117 atoms): 172 to 680 s each on 16 vCPUs (AMD EPYC, Intel Xeon).", "levels of the glass in our DFT code, once with HSE06 and twice with dielectric-dependent PBE0, 6 runs (117 atoms): 210 to 465 s each on 16 vCPUs (AMD EPYC).", "melt and quench of the film with PET-MAD, 16 runs (155 atoms): 1,010 to 2,825 s each on 4 vCPUs (AMD EPYC, Intel Xeon).", "relaxation of the sheet on the film with PET-MAD and D3, 16 runs (191 atoms): 685 to 983 s each on 4 vCPUs (AMD EPYC).", "r²SCAN+rVV10 relaxation of the stack in our DFT code, 16 runs (191 atoms): 87 to 249 s each on 16 vCPUs (AMD EPYC, Intel Xeon)."]}